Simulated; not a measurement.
{"formula": "Sc2GaF9", "space_group": "P-3m1", "property": "band gap under pressure", "method": {"name": "r²SCAN, from cells of slightly less and more volume with the shape and atoms relaxed, at 0 K", "program": "dft", "known_error": "In our tests of r²SCAN on nine mostly stiff crystals without moments, the gap's dE/d ln V was on average 1.0 eV from the measured one and its dE/dP 7 meV per GPa, though a soft crystal's error per GPa can be many times that."}, "notes": ["The remaining notes are on the crystal's structure and ground state.", "The gap of a halide in r²SCAN is typically 25 to 35% too narrow, by our tests."], "structure": {"cell": {"a": 5.568, "c": 6.831}, "sites": [["Sc", "2d", "1/3", "2/3", 0.3244], ["Ga", "1a", 0, 0, 0], ["F", "3f", 0.5, 0, 0.5], ["F", "6i", 0.1603, 0.8397, 0.1582]], "relaxed_in": "r²SCAN", "starting_structure": "a calculated one, made by putting other elements into a structure from the Materials Project or the Crystallography Open Database and relaxing it with the learned potential PET-OMat"}, "values": {"gap_slope_with_pressure_meV_per_GPa": 62.2, "gap_slope_with_log_volume_eV": -6.65, "least_direct_gap_slope_with_log_volume_eV": -6.7, "hydrostatic_bulk_modulus_GPa": 107}, "ground_state": {"method": "r²SCAN", "program": "dft", "energy_above_hull_meV_per_atom": 5, "band_gap_eV": 7.23, "magnetic_order": "none"}, "notes_on_the_results": {"notes": ["With 2% less and more volume (steps of 0.02 in ln V), and the shape and atoms relaxed, the pressure changes by +2.23 and −2.04 GPa, which is a bulk modulus of 107 GPa. Each 1% of volume changes a by 0.34% and c by 0.33%.", "The r²SCAN gap changes by +133 meV when squeezed and by −133 meV when stretched, so dE/d ln V is −6.65 eV and dE/dP is 62.2 meV per GPa.", "The least direct gap changes by +134 meV when squeezed and by −134 meV when stretched, so its dE/d ln V is −6.70 eV and its dE/dP is 62.6 meV per GPa."]}, "run_times": {"this_property": ["r²SCAN relaxation in a fixed cell, 5 runs (12 atoms, 288 k-points): from 7 s (1 step) to 15 s (4 steps) on 16 vCPUs (AMD EPYC), summing to 53 s.", "r²SCAN single point with band energies, 3 runs (12 atoms, 4×4×4 k-mesh): from 11 s (bands at 44 k-points) to 11 s (bands at 50 k-points) on 4 vCPUs (AMD EPYC), summing to 33 s.", "Together these used 16 vCPU-minutes."]}}